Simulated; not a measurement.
{"formula": "Ti2CrAl", "space_group": "P4/mmm", "property": "orbital make-up of the electronic states", "method": {"name": "r²SCAN, with Löwdin's projections of the states", "program": "our DFT code", "known_error": "In our tests on 61 crystals, our DFT code and VASP agreed within 0.05 eV on a centre and 1 point on a share nine times in ten, but another choice of orbitals often changes a share by 10 to 60% of itself, and typically moves a centre by 0.1 eV, or by 0.3 for an early metal's d and 0.7 for a metal's p."}, "notes": ["Our DFT code projects the states on free atoms' orbitals, made orthogonal by Löwdin's method, and our own script averages over energy, so counts and shares are approximate.", "A shell's centre is the mean energy of the middle 80% of its filled states, over all its element's atoms, and its marks are the means around their 10% and 90% points. Its count includes its share of the bonds, so a formally empty shell has one too.", "Energies are from the Fermi level, and states are counted down to −17 eV. A shell may have gaps between its marks, so its centre is a mean and needn't be a level. Weight in a distant band can pull a mark far out, and the centre too.", "Densities of states are of both spins, and are converged to about 5%, except beside narrow peaks and in dips. Those at the Fermi level are averaged over about 0.1 eV, so beside a steep edge they take in its tail.", "The rest of the states lies in shells that aren't named, such as most elements' outer s, or in no orbital, as between the atoms. Most metals' empty p shells aren't projected on, so their neighbours' counts and shares take in part of that weight.", "The remaining notes are on the crystal's structure and ground state.", "r²SCAN puts the magnetic metals Cr, Fe and Co too low in energy beside many of their compounds, so one that has been made can seem unstable, most of all where that element is among its competing phases.", "r²SCAN can give a metal moments that are too large, or that the real one lacks, and can choose the wrong order."], "caution": "The crystal's structure or ground state is in some doubt; see the notes after the results.", "values": {"filled_shells": {"Ti 3d": {"electrons_per_atom": 2.9, "centre_eV": -1.59, "lower_mark_eV": -3.4, "upper_mark_eV": -0.4}, "Cr 3d": {"electrons_per_atom": 5.2, "centre_eV": -1.41, "lower_mark_eV": -2.7, "upper_mark_eV": -0.4}, "Al 3p": {"electrons_per_atom": 2.5, "centre_eV": -2.68, "lower_mark_eV": -5.8, "upper_mark_eV": -0.7}}, "states_at_the_fermi_level_per_eV_per_atom": 0.39, "mean_states_per_eV_per_atom_in_ranges_from_the_fermi_level": {"−1.5 to 0 eV": 1.2, "−0.3 to 0 eV": 0.57, "0 to 0.3 eV": 0.44, "0 to 1.5 eV": 0.88}, "shares_at_the_fermi_level_percent": {"Ti 3d": 51, "Cr 3d": 38, "Al 3p": 7, "the rest": 4}, "states_at_the_fermi_level_per_eV_per_atom_of_its_element": {"Ti 3d": 0.4, "Cr 3d": 0.59, "Al 3p": 0.11}}, "structure": {"cell": {"a": 3.14, "c": 6.129}, "sites": [["Ti", "2g", 0, 0, 0.2259], ["Cr", "1c", 0.5, 0.5, 0], ["Al", "1d", 0.5, 0.5, 0.5]], "relaxed_in": "r²SCAN", "starting_structure": "a calculated one from the Alexandria database"}, "ground_state": {"method": "r²SCAN", "program": "our DFT code", "energy_above_hull_meV_per_atom": 54, "magnetic_order": "antiferromagnetic"}, "notes_on_the_results": {"notes": ["Within 1.5 eV of the Fermi level the density of states, per eV and atom and averaged over about 0.1 eV, is highest (1.79) at +1.45 eV. Within 1.5 eV of the Fermi level it is lowest (0.39) at the Fermi level.", "The remaining notes are on the crystal's structure and ground state.", "Another structure of this formula, one from the Materials Project in space group F-43m, lies 38 meV per atom below the crystal."]}, "run_times": {"this_property": ["Our DFT code, r²SCAN single point with density of states (8 atoms, 363 k-points, 2,646-point k-mesh for the density of states, spin-polarised): 18 s on 16 vCPUs (AMD EPYC)."]}}